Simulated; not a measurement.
{"formula": "(H3O)CF3SO3", "space_group": "P2_1/c", "property": "refractive index and optical absorption", "method": {"name": "r²SCAN+rVV10 by independent particles, moved to HSE06's gap, without excitons, local fields, phonons or spin–orbit coupling", "program": "dft", "known_error": "In our tests on three crystals of molecules or rare-gas atoms the refractive index was 6 to 9% too high, partly because their relaxed cells are denser than the measured ones."}, "notes": ["The onsets rest on HSE06's gap, which is too narrow in such crystals, and leave out excitons, which lower a real edge and so take back much of that error, or reverse it. In our two tests, that gap lay 0.3 and 0.4 eV above the measured edge of absorption.", "The remaining notes are on the crystal's structure and ground state.", "In a crystal of molecules, the gap in r²SCAN+rVV10 was typically 35 to 45% narrower than by G₀W₀ in our tests."], "values": {"refractive_index_at_long_wavelengths": 1.49, "electronic_permittivity": 2.22, "refractive_index_at_589_nm": 1.5, "refractive_index_at_589_nm_by_polarisation": {"perpendicular to the bc plane": 1.46, "along b": 1.51, "along c": 1.52}, "birefringence_at_long_wavelengths": 0.056, "birefringence_at_589_nm": 0.057, "abbe_number": 86, "onset_of_direct_absorption_at_1_per_μm_eV": 9.16, "onset_above_band_gap_eV": 0.56, "onset_of_direct_absorption_at_10_per_μm_eV": 9.48, "direct_absorption_at_589_nm_per_μm": 0, "efficiency_of_an_ideal_solar_cell_0.5_μm_thick_by_direct_absorption_percent": 0.0}, "structure": {"cell": {"a": 5.704, "b": 9.746, "c": 9.383, "beta": 100.89}, "sites": [["C", "4e", 0.0425, 0.2194, 0.0086], ["H", "4e", 0.3902, 0.5492, 0.2254], ["H", "4e", 0.4865, 0.0684, 0.8547], ["H", "4e", 0.5402, 0.0879, 0.6895], ["S", "4e", 0.2754, 0.733, 0.0159], ["O", "4e", 0.2816, 0.6212, 0.9149], ["O", "4e", 0.3339, 0.6938, 0.1687], ["O", "4e", 0.3946, 0.6405, 0.4869], ["O", "4e", 0.425, 0.0513, 0.7493], ["F", "4e", 0.0654, 0.1167, 0.9183], ["F", "4e", 0.125, 0.1793, 0.1444], ["F", "4e", 0.1689, 0.1735, 0.4773]], "relaxed_in": "r²SCAN+rVV10", "starting_structure": "a measured one from the Crystallography Open Database"}, "ground_state": {"method": "r²SCAN+rVV10", "program": "dft", "energy_above_hull_meV_per_atom": 108, "magnetic_order": "none"}, "notes_on_the_results": {"notes": ["Every transition is moved up by 1.27 eV, which makes the least direct gap 8.61 eV, as in HSE06. That is also its band gap.", "The transition across r²SCAN+rVV10's least direct gap, at Γ, is weak: its Kane energy 2|p|²/m is 0.01 eV, as a mean over polarisations. The first transition at that point whose mean Kane energy is 1 eV or more lies 0.94 eV higher.", "Direct absorption that is under 1 per μm, but can still matter in a thick piece, begins at the least direct gap of 8.61 eV.", "Some polarisation reaches 1 per μm at 9.10 eV, and at 9.32 eV all of them do, a spread of 0.22 eV. The first polarisation lies at 4° from c and the last nearly perpendicular to the bc plane, 80° apart.", "Up to 16 eV, the mean ε₂, smoothed by 0.1 eV, has peaks of 3.3 at 11.1 eV, 2.7 at 11.6 eV and 2.1 at 14.5 eV.", "The remaining notes are on the crystal's structure and ground state.", "Its volume ends 10% smaller than in the measured structure from which it began. The calculation leaves out thermal and zero-point expansion."]}, "run_times": {"this_property": ["HSE06 single point with band energies (48 atoms, 12 k-points, bands at 6 k-points): 40 s on 16 vCPUs (Intel Xeon).", "r²SCAN+rVV10 single point with independent-particle optics (48 atoms, 45 k-points, 252 bands, k·p interpolation between the k-points): 52 s on 16 vCPUs (Intel Xeon).", "r²SCAN+rVV10 single point with independent-particle optics (48 atoms, 45 k-points, 1 k-point for the optics, 93 empty bands): 14 s on 16 vCPUs (AMD EPYC).", "Together these used 28 vCPU-minutes."]}}